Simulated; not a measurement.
{"formula": "Y6BiP3Se2", "space_group": "C2/m", "property": "electric field gradients and quadrupole couplings", "method": {"name": "r²SCAN", "program": "dft", "known_error": "In our tests on 74 crystals, 83 quadrupole couplings of various elements lay typically 10% from the measured ones, and within 25% four times in five, though small ones can be far off."}, "notes": ["The gradients are for atoms at rest. Vzz is the tensor's principal value of largest size. A coupling is the size of eQVzz/h, for the isotope's tabulated quadrupole moment Q (Stone, IAEA, INDC(NDS)-0833, 2021, and for Bi arXiv:2503.19488). A site's number counts its element's sites in the structure's order. The gradients are calculated with harder PAW data than usual, which can change the gradients at elements other than Bi by about a tenth.", "Spin–orbit coupling is left out, which can move the gradients at and beside Bi. In our tests it moved some heavy elements' by next to nothing, and Bi's in Bi₂Se₃ by over half."], "caution": "Some of these results are doubtful; see the notes after them.", "structure": {"cell": {"a": 18.001, "b": 4.088, "c": 8.286, "beta": 104.27}, "sites": [["Y", "4i", 0.1627, 0, 0.5944], ["Y", "4i", 0.1742, 0, 0.0737], ["Y", "4i", 0.4961, 0, 0.2692], ["Bi", "2a", 0, 0, 0], ["P", "2c", 0, 0, 0.5], ["P", "4i", 0.3332, 0, 0.1689], ["Se", "4i", 0.3312, 0, 0.6634]], "relaxed_in": "r²SCAN", "starting_structure": "a calculated one from the Alexandria database"}, "values": {"sites": {"Y1": {"Vzz_1e21_V_per_m2": 0.46, "asymmetry": 0.21}, "Y2": {"Vzz_1e21_V_per_m2": -4.39, "asymmetry": 0.05}, "Y3": {"Vzz_1e21_V_per_m2": 4.44, "asymmetry": 0.03}, "Bi": {"Vzz_1e21_V_per_m2": 2.6, "asymmetry": 0.78, "Vzz_axis": "at 82° to its shortest bond (to Y)", "isotope": "209Bi", "quadrupole_coupling_size_MHz": 26.5, "highest_NQR_line_MHz": 4.19}, "P1": {"Vzz_1e21_V_per_m2": 0.79, "asymmetry": 0.9}, "P2": {"Vzz_1e21_V_per_m2": -0.38, "asymmetry": 0.93}, "Se": {"Vzz_1e21_V_per_m2": -1.86, "asymmetry": 0.92}}}, "ground_state": {"method": "r²SCAN", "program": "dft", "energy_above_hull_meV_per_atom": 35, "magnetic_order": "none"}, "notes_on_the_results": {"notes": ["At Bi, a coarser mesh of k-points changes the gradient by 6%.", "By Löwdin's projections, Bi's p orbital along the axis of Vzz holds 1.33 electrons, and the two across it 1.31 each on average. These counts move charge from anions to cations, so they compare only between sites with like neighbours, and to about 0.03 electron. In our tests an imbalance of under 0.2 electron followed the gradient poorly.", "At Y1, Y2, Y3, P1, P2 and Se, a coarser mesh of k-points may change the gradient by up to a quarter, or by 0.04 × 10²¹ V/m² where it is small.", "Where the asymmetry is near 1, Vzz's sign and axis say little."]}, "run_times": {"this_property": ["r²SCAN single point with electric field gradients, 2 runs (12 atoms, 800 eV cutoff): 32 s (288 k-points) and 56 s (756 k-points) on 16 vCPUs (AMD EPYC).", "r²SCAN single point (12 atoms, 288 k-points): 18 s on 16 vCPUs (AMD EPYC).", "Together these used 28 vCPU-minutes."]}}